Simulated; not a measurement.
{"formula": "NbS4", "space_group": "C2/c", "property": "surface energy and band edges", "of": {"face": "(0 1 0)", "termination": "S, with 2 S at 0.98 Å beneath it as cut"}, "method": {"name": "r²SCAN+rVV10 on a slab, with HSE06 for the band edges that are marked so", "program": "dft", "known_error": "In our tests on ten faces, ionisation energies were on average 0.4 eV off in HSE06 and 0.8 in r²SCAN, and up to 1.1 and 1.7 too low (MgO), and seven faces' affinities 0.3 and 0.4 eV off on average, and up to 0.9 and 1.2; the surface energy is untested."}, "notes": ["Layers, chains or molecules can stay where the learned potential left them, with forces under the limit, so the outer atoms' moves are unsure.", "The cut breaks no bond between nearest neighbours.", "The slab is bare and stoichiometric. A learned potential (PET-OMat) chose its cut and starting positions, from which r²SCAN+rVV10 relaxed it, with its middle held. A reconstruction may have been missed."], "caution": "The crystal's structure or ground state is in some doubt; see the notes after the results.", "values": {"surface_energy_J_per_m2": 0.16, "ionisation_energy_eV": 4.64, "electron_affinity_eV": 3.55, "ionisation_energy_hse06_eV": 4.93, "electron_affinity_hse06_eV": 3.32, "gap_at_face_eV": 1.09, "tensile_surface_stress_averaged_over_directions_N_per_m": 0.1, "outer_atoms_move_out_from_slab_middle_A": {"S": 0.02}}, "structure": {"cell": {"a": 13.261, "b": 10.491, "c": 7.012, "beta": 112.78}, "sites": [["Nb", "8f", 0.133, 0.2516, 0.3828], ["S", "8f", 0.0114, 0.1539, 0.019], ["S", "8f", 0.03, 0.3488, 0.0361], ["S", "8f", 0.2265, 0.3099, 0.7564], ["S", "8f", 0.2474, 0.4407, 0.5558]], "relaxed_in": "r²SCAN+rVV10", "starting_structure": "a guess, made by putting other elements into another crystal's structure, and relaxing or resizing it with learned potentials", "slab": {"atoms": 60, "thickness_A": 15.7, "surface_cell": {"a": 7.01, "b": 12.37, "gamma": 98.7}}}, "ground_state": {"method": "r²SCAN+rVV10", "program": "dft", "energy_above_hull_meV_per_atom": 16, "magnetic_order": "none"}, "notes_on_the_results": {"notes": ["The remaining notes are on the crystal's structure and ground state.", "Learned potentials relaxed some other structures of this formula and put them higher, and DFT didn't calculate them, so one may still be lower.", "At its size, the gap in r²SCAN+rVV10 is typically 20 to 40% too narrow, by our tests, and can be under half the real one."]}, "run_times": {"this_property": ["The learned potential PET-OMat, first guess at the structure, which DFT may not use (20 atoms): 11 s on 4 vCPUs (AMD EPYC).", "The learned potential PET-OMat, screening and relaxations of candidate slabs, 3 runs (at most 128 atoms): from 95 s (1 face) to 8.1 min (13 faces) on 16 vCPUs (AMD EPYC), summing to 13 min.", "r²SCAN+rVV10 relaxation in a fixed cell, 6 runs (cell with vacuum): from 25 s (40 atoms, 4 k-points, 7 steps) to 61 s (100 atoms, 4 k-points, 4 steps) on 16 vCPUs (AMD EPYC), summing to 3.6 min.", "r²SCAN+rVV10 single point, 10 runs: from 6 s (20 atoms, 45 k-points) to 39 s (100 atoms, 4 k-points, cell with vacuum) on 16 vCPUs (AMD EPYC), summing to 2.6 min.", "r²SCAN+rVV10 single point, 2 runs: 13 s (20 atoms, 30 k-points) and 24 s (40 atoms, 2 k-points, cell with vacuum) on 4 vCPUs (AMD EPYC).", "r²SCAN+rVV10 single point with band energies, 3 runs (cell with vacuum): from 45 s (60 atoms, 9 k-points, bands at 17 k-points) to 70 s (100 atoms, 4 k-points, bands at 12 k-points) on 16 vCPUs (AMD EPYC), summing to 2.9 min.", "r²SCAN+rVV10 single point with band energies, 2 runs (20 atoms, bands at 1 k-point): 10 s (18 k-points) and 14 s (36 k-points) on 4 vCPUs (AMD EPYC).", "HSE06 single point with band energies (20 atoms, 36 k-points, bands at 5 k-points): 28 s on 32 vCPUs (AMD EPYC).", "HSE06 single point, 2 runs (40 atoms, cell with vacuum): 2.5 min (2 k-points) and 10 min (4 k-points) on 16 vCPUs (AMD EPYC).", "HSE06 single point (60 atoms, 2 k-points, cell with vacuum): 17 min on 32 vCPUs (AMD EPYC).", "Together these used 18 vCPU-hours.", "These runs were for 3 cuts of its faces together."]}}